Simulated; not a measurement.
{"formula": "Cs2LaNp3O12", "space_group": "C2/m", "property": "orbital make-up of the electronic states", "method": {"name": "r²SCAN+U (U = 1 eV on Np), with Löwdin's projections of the states", "program": "dft", "known_error": "We haven't tested it with a U on an f shell, and without a U another choice of orbitals often changes a share by 10 to 60% of itself, and typically moves a centre by 0.1 eV, or by 0.3 for an early metal's d and 0.7 for a metal's p."}, "notes": ["The DFT code projects the states on free atoms' orbitals, made orthogonal by Löwdin's method, and our own script averages over energy, so counts and shares are approximate.", "A shell's centre is the mean energy of the middle 80% of its filled states, over all its element's atoms, and its marks are the means around their 10% and 90% points. Its count includes its share of the bonds, so a formally empty shell has one too.", "What a shell has below the lowest energy that is counted, as in the 2s bands of N, O and F, is left out, so its count can be short.", "Energies are from the valence-band top, and states are counted down to −12 eV, or −17 for Cs 5p. A shell may have gaps between its marks, so its centre is a mean and needn't be a level. Weight in a distant band can pull a mark far out, and the centre too.", "The U lowers the filled states of the shell that it acts on and raises the empty ones, so these figures depend on its size.", "In reality the 5f states of Np are much changed by spin–orbit coupling and by correlation, which are left out, so their figures are only a rough guide.", "The shares of the highest filled and the lowest empty state are means over any states that are degenerate with them. Those within 0.3 eV can differ, since a flatter band nearby can outweigh that state.", "The rest of the states lies in shells that aren't named, such as most elements' outer s, or in no orbital, as between the atoms. Most metals' empty p shells aren't projected on, so their neighbours' counts and shares take in part of that weight.", "The empty d shell of Cs isn't projected on, so the other atoms' shares take in part of that weight.", "The d shells of La and Np are wide enough to take in part of the neighbours' states, so their weight in the filled states can be too high.", "The f shell of La is empty in the free atom, so its count is mixed in from other states, and its weight in the filled states depends much on the projection.", "These states are calculated without spin–orbit coupling, which would split Cs 5p.", "The remaining notes are on the crystal's structure and ground state.", "The ground state's moments on neptunium are the spins alone, without the orbital moments that spin–orbit coupling brings. The real moments on neptunium, and their order, may be quite different, or they may vanish.", "With spin–orbit coupling a gap in r²SCAN+U is usually too narrow, so it needn't be nearer the real one than the gap without.", "r²SCAN+U can choose the wrong magnetic order, or give one to a crystal that really has none.", "With a U, an order of the f orbitals can distort a crystal far more than it really does."], "caution": "The crystal's structure or ground state is in some doubt; see the notes after the results.", "structure": {"cell": {"a": 13.222, "b": 8.04, "c": 7.763, "beta": 122.06}, "sites": [["Cs", "4i", 0.3864, 0, 0.6219], ["La", "2a", 0, 0, 0], ["Np", "2c", 0, 0, 0.5], ["Np", "4e", 0.25, 0.25, 0], ["O", "4i", 0.0875, 0, 0.3669], ["O", "4i", 0.301, 0, 0.0789], ["O", "8j", 0.1078, 0.183, 0.6954], ["O", "8j", 0.1396, 0.2265, 0.0873]], "relaxed_in": "r²SCAN+U (U = 1 eV on Np)", "starting_structure": "a calculated one from the Alexandria database"}, "values": {"filled_shells": {"Cs 5p": {"electrons_per_atom": 6.0, "centre_eV": -6.73, "lower_mark_eV": -6.9, "upper_mark_eV": -6.6}, "La 5d": {"electrons_per_atom": 1.0, "centre_eV": -2.79, "lower_mark_eV": -3.8, "upper_mark_eV": -1.0}, "La 4f": {"electrons_per_atom": 0.2, "centre_eV": -1.71, "lower_mark_eV": -3.0, "upper_mark_eV": -0.2}, "Np 6d": {"electrons_per_atom": 1.7, "centre_eV": -3.15, "lower_mark_eV": -3.9, "upper_mark_eV": -2.0}, "Np 5f": {"electrons_per_atom": 3.5, "centre_eV": -1.52, "lower_mark_eV": -2.9, "upper_mark_eV": -0.1}, "O 2p": {"electrons_per_atom": 4.5, "centre_eV": -2.03, "lower_mark_eV": -3.6, "upper_mark_eV": -0.4}}, "shares_within_0.3_eV_of_the_valence_band_top_percent": {"O 2p": 58, "Np 5f": 36, "La 5d": 1, "the rest": 5}, "shares_within_0.3_eV_of_the_conduction_band_bottom_percent": {"Np 5f": 99}, "shares_of_the_highest_filled_state_percent": {"O 2p": 74, "Np 5f": 15, "La 4f": 1, "the rest": 9}, "shares_of_the_lowest_empty_state_percent": {"Np 5f": 99}}, "ground_state": {"method": "r²SCAN+U", "program": "dft", "energy_above_hull_meV_per_atom": 22, "magnetic_order": "antiferromagnetic"}, "notes_on_the_results": {"notes": ["The highest energy at which Cs 5p holds most of the states is −6.59 eV, and the next band begins 2.35 eV above that.", "The remaining notes are on the crystal's structure and ground state.", "The crystal's relaxation began in space group R-3m with 18 atoms in the primitive cell, and didn't keep that symmetry.", "The electrons with a U may settle in several states, and this is the lowest that a search found in this cell."]}, "run_times": {"this_property": ["r²SCAN+U single point with density of states (18 atoms, 4×4×4 k-mesh, 9×9×9 k-mesh for the density of states, spin-polarised): 2.0 min on 16 vCPUs (AMD EPYC)."]}}